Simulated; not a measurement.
{"formula": "Sb2S3", "space_group": "Pnma", "property": "the optical frequencies, with the atoms that move in each", "method": {"name": "lattice dynamics at Γ, starting from the crystal as relaxed in r²SCAN", "program": "our DFT code", "run_in": "r²SCAN", "as_run": ["Our DFT code calculated the vibrations at Γ by perturbation theory in r²SCAN, for the relaxed crystal."], "in_general": "The harmonic frequencies at the zone centre of the primitive cell are calculated in the ground state's own method and magnetic order, for a metal or an insulator. They leave out the longitudinal shift, anharmonicity and the rest of the zone, so they can't show that a crystal is stable. Against 15 or more crystals' measurements, r²SCAN's and HSE06's highest frequency was typically 2 or 3% off, more if soft. Our DFT code gives the force constants, or VASP the forces on displaced atoms, from which our own scripts take them. The scripts impose the crystal's symmetry and the acoustic sum rule, and find the modes."}, "notes": ["Our DFT code calculated the vibrations at Γ by perturbation theory in r²SCAN, for the relaxed crystal."], "values": {"lowest_optical_vibration_at_Γ_in_cm⁻¹": 20, "highest_vibration_at_Γ_without_the_longitudinal_shift_in_cm⁻¹": 347}, "structure": {"cell": {"a": 11.858, "b": 3.845, "c": 11.404}, "sites": [["Sb", "4c", 0.0348, 0.25, 0.1734], ["Sb", "4c", 0.358, 0.25, 0.966], ["S", "4c", 0.0478, 0.25, 0.6202], ["S", "4c", 0.1994, 0.25, 0.3121], ["S", "4c", 0.3756, 0.25, 0.5619]], "relaxed_in": "r²SCAN", "starting_structure": "a measured one from the Crystallography Open Database"}, "notes_on_the_results": {"notes": ["Optical vibrations at Γ in cm⁻¹, each with the element that has the largest share of its kinetic energy: 20 (82% Sb), 28 (69% Sb), 36 (73% Sb), 37 (98% Sb), 38 (98% Sb), 43 (83% Sb), 43 (90% Sb), 46 (84% Sb), 48 (87% Sb), 54 (69% Sb), 57 (87% Sb), 59 (88% Sb), 61 (71% Sb), 68 (81% Sb), 78 (71% Sb), 80 (78% Sb), 86 (65% Sb), 103 (84% Sb), 108 (83% Sb), 109 (74% S), 115 (82% S), 120 (63% S), 122 (83% Sb), 124 (69% S), 124 (76% Sb), 148 (92% S), 151 (87% S), 186 (100% S), 187 (96% S), 188 (96% S), 189 (98% S), 200 (96% S), 202 (95% S), 204 (100% S), 205 (100% S), 210 (85% S), 210 (86% S), 223 (88% S), 225 (88% S), 233 (91% S), 233 (92% S), 243 (81% S), 245 (81% S), 252 (85% S), 254 (85% S), 271 (86% S), 275 (87% S), 291 (82% S), 304 (80% S), 308 (88% S), 311 (85% S), 315 (88% S), 318 (83% S), 320 (86% S), 320 (85% S), 339 (79% S), 347 (79% S). In a polar crystal these are the transverse frequencies.", "Each element's frequency in cm⁻¹, if one of its atoms moved in every primitive cell, all in step, with the other atoms held, as a root mean square over sites and directions: Sb 125 and S 226. That leaves out the forces between an atom and its own copies, the nearest 3.8 Å away, so an atom that moved alone could be far faster. The root mean square of all the frequencies at Γ, with the three acoustic ones as zero, is 192 cm⁻¹."]}, "run_times": {"this_calculation": ["Our DFT code, r²SCAN DFPT Γ-point phonons with their ground state (20 atoms, 32 k-points): 19 min on 16 vCPUs (Intel Xeon)."]}}